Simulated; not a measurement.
{"formula": "C5H7N9", "space_group": "Pc", "property": "band gap", "method": {"name": "HSE06, without phonons or spin–orbit coupling, but for the values that name the coupling", "program": "dft", "known_error": "In our tests on crystals of molecules or rare-gas atoms, HSE06's gap was 2 to 4.6 eV narrower than our G₀W₀'s and 3.8 narrower than one measured band gap, though 0.3 above one edge of absorption."}, "notes": ["HSE06's band edges were sought on its k-mesh, at points where the ground state's bands lie at or near their edges, and where its own levels pointed to a narrower gap. So a place that symmetry doesn't fix is usually taken from those bands, and is only rough.", "Coordinates of k are in the reciprocal axes of the conventional cell."], "structure": {"cell": {"a": 8.734, "b": 7.221, "c": 6.778, "beta": 103.26}, "sites": [["C", "2a", 0, 0.0163, 0], ["C", "2a", 0.0343, 0.3989, 0.6049], ["C", "2a", 0.4715, 0.3255, 0.5479], ["C", "2a", 0.8915, 0.1245, 0.4242], ["C", "2a", 0.9096, 0.3137, 0.4676], ["H", "2a", 0.2868, 0.2494, 0.318], ["H", "2a", 0.309, 0.0571, 0.9597], ["H", "2a", 0.3395, 0.4577, 0.9232], ["H", "2a", 0.4475, 0.0245, 0.8318], ["H", "2a", 0.5208, 0.3983, 0.0907], ["H", "2a", 0.6304, 0.1305, 0.6848], ["H", "2a", 0.672, 0.3615, 0.7626], ["N", "2a", 0.0977, 0.1222, 0.067], ["N", "2a", 0.1403, 0.4588, 0.7215], ["N", "2a", 0.3693, 0.2035, 0.4393], ["N", "2a", 0.4082, 0.015, 0.4557], ["N", "2a", 0.4409, 0.4952, 0.0209], ["N", "2a", 0.5966, 0.2657, 0.6829], ["N", "2a", 0.6946, 0.2705, 0.2459], ["N", "2a", 0.7551, 0.1028, 0.2848], ["N", "2a", 0.7842, 0.4006, 0.3527]], "relaxed_in": "r²SCAN+rVV10", "starting_structure": "a measured one from the Crystallography Open Database"}, "values": {"band_gap_eV": 4.75, "gap_type": "indirect, but nearly direct", "valence_top_at": "near k = (0.5, 0, −0.27)", "conduction_bottom_at": "zone-boundary point k = (0.5, 0, 0)", "least_direct_gap_eV": 4.77, "least_direct_gap_at": "zone-boundary point k = (0.5, 0, 0)", "band_gap_with_spin_orbit_eV": 4.75}, "ground_state": {"method": "r²SCAN+rVV10", "program": "dft", "energy_above_hull_meV_per_atom": 252, "band_gap_eV": 3.62, "magnetic_order": "none"}, "notes_on_the_results": {"notes": ["At their nearest, the two edges' k-points lie 0.25 Å⁻¹ apart.", "Spin–orbit coupling doesn't change the gap in r²SCAN on this structure, and so is taken not to change HSE06's.", "The remaining notes are on the crystal's structure and ground state.", "Its volume ends 6% smaller than in the measured structure from which it began. The calculation leaves out thermal and zero-point expansion."]}, "run_times": {"this_property": ["HSE06 single point with band energies (42 atoms, 18 k-points, bands at 8 k-points): 25 s on 16 vCPUs (AMD EPYC).", "r²SCAN single point (42 atoms, 24 k-points): 19 s on 4 vCPUs (AMD EPYC).", "r²SCAN single point (42 atoms, 90 k-points): 14 s on 16 vCPUs (AMD EPYC).", "r²SCAN single point with band energies, 2 runs (42 atoms, 24 k-points): 10 s (bands at 27 k-points) and 19 s (bands at 77 k-points) on 16 vCPUs (AMD EPYC).", "r²SCAN+SOC single point with band energies (42 atoms, 24 k-points, with a search for the band edges over many further k-points): 1.8 min on 16 vCPUs (AMD EPYC).", "Together these used 48 vCPU-minutes.", "Of these, the runs added for a study of the band edges with spin–orbit coupling (methods run: r²SCAN, r²SCAN+SOC) used 41 vCPU-minutes.", "A calculation may also rest on runs that weren't added for it."]}}